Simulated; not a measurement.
{"formula": "Ag5InSn", "space_group": "C2/c", "property": "orbital make-up of the electronic states", "method": {"name": "r²SCAN, with Löwdin's projections of the states", "program": "our DFT code", "known_error": "In our tests on 61 crystals, our DFT code and VASP agreed within 0.05 eV on a centre and 1 point on a share nine times in ten, but another choice of orbitals often changes a share by 10 to 60% of itself, and typically moves a centre by 0.1 eV, or by 0.3 for an early metal's d and 0.7 for a metal's p."}, "notes": ["Our DFT code projects the states on free atoms' orbitals, made orthogonal by Löwdin's method, and our own script averages over energy, so counts and shares are approximate.", "A shell's centre is the mean energy of the middle 80% of its filled states, over all its element's atoms, and its marks are the means around their 10% and 90% points. Its count includes its share of the bonds, so a formally empty shell has one too.", "Energies are from the Fermi level, and states are counted down to −12 eV, or −17 for In 5s, In 5p, Sn 5s and Sn 5p. A shell may have gaps between its marks, so its centre is a mean and needn't be a level. Weight in a distant band can pull a mark far out, and the centre too.", "Densities of states are of both spins, and are converged to about 5%, except beside narrow peaks and in dips. Those at the Fermi level are averaged over about 0.1 eV, so beside a steep edge they take in its tail.", "The rest of the states lies in shells that aren't named, such as most elements' outer s, or in no orbital, as between the atoms. Most metals' empty p shells aren't projected on, so their neighbours' counts and shares take in part of that weight.", "These states are calculated without spin–orbit coupling, which would split In 5p and Sn 5p.", "The remaining notes are on the crystal's structure and ground state.", "r²SCAN puts grey tin, the reference for Sn, about 0.1 eV per atom too far below white tin, the metal (against the real difference in Mehl et al., arXiv:2010.07168). So a metal's formation energy can be about 0.1 eV too high for each Sn atom, as our fit to measured intermetallics also finds, with a wide scatter. That changes its energy above the hull only where elemental Sn is a competing phase."], "structure": {"cell": {"a": 12.359, "b": 8.051, "c": 5.473, "beta": 98.98}, "sites": [["Ag", "4e", 0, 0.609, 0.25], ["Ag", "8f", 0.1027, 0.0607, 0.6552], ["Ag", "8f", 0.1917, 0.4073, 0.5219], ["In", "4e", 0, 0.2556, 0.25], ["Sn", "4c", 0.25, 0.25, 0]], "relaxed_in": "r²SCAN", "starting_structure": "a calculated one from the Alexandria database"}, "values": {"filled_shells": {"Ag 4d": {"electrons_per_atom": 9.8, "centre_eV": -5.17, "lower_mark_eV": -6.3, "upper_mark_eV": -4.1}, "In 5s": {"electrons_per_atom": 1.4, "centre_eV": -5.88, "lower_mark_eV": -8.2, "upper_mark_eV": -1.4}, "In 5p": {"electrons_per_atom": 2.5, "centre_eV": -3.29, "lower_mark_eV": -6.7, "upper_mark_eV": -0.6}, "Sn 5s": {"electrons_per_atom": 1.6, "centre_eV": -7.48, "lower_mark_eV": -9.4, "upper_mark_eV": -2.0}, "Sn 5p": {"electrons_per_atom": 3.1, "centre_eV": -3.26, "lower_mark_eV": -6.5, "upper_mark_eV": -0.6}}, "states_at_the_fermi_level_per_eV_per_atom": 0.27, "mean_states_per_eV_per_atom_in_ranges_from_the_fermi_level": {"−1.5 to 0 eV": 0.29, "−0.3 to 0 eV": 0.26, "0 to 0.3 eV": 0.27, "0 to 1.5 eV": 0.26}, "shares_at_the_fermi_level_percent": {"Sn 5p": 29, "In 5p": 24, "Ag 4d": 13, "In 5s": 5, "Sn 5s": 3, "the rest": 26}, "states_at_the_fermi_level_per_eV_per_atom_of_its_element": {"Ag 4d": 0.047, "In 5s": 0.094, "In 5p": 0.46, "Sn 5s": 0.059, "Sn 5p": 0.54}}, "ground_state": {"method": "r²SCAN", "program": "our DFT code", "energy_above_hull_meV_per_atom": 42, "magnetic_order": "none"}, "notes_on_the_results": {"notes": ["Within 1.5 eV of the Fermi level the density of states, per eV and atom and averaged over about 0.1 eV, is highest (0.37) at the lower end of that range. Within 1.5 eV of the Fermi level it is lowest (0.20) at +0.95 eV."]}, "run_times": {"this_property": ["Our DFT code, r²SCAN single point with density of states (14 atoms, 252 k-points, 1,200-point k-mesh for the density of states): 2.1 min on 16 vCPUs (Intel Xeon)."]}}